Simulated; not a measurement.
{"formula": "Zr2Nb4In3C3", "space_group": "C2/c", "property": "plasma frequency and Fermi velocity", "method": {"name": "r²SCAN", "program": "The DFT code and BoltzTraP2 26.3.1", "known_error": "In our tests on 28 metals, its plasma frequencies missed the measured ones by 13% in the median and were mostly too high, most of all in the magnets Fe and FeSn, at 1.7 and 2.6 times the measured."}, "notes": ["BoltzTraP2 interpolated the bands from 1116 irreducible k-points. The sums over the Fermi surface are at 300 K, without spin–orbit coupling. The plasma frequency is Drude's, unscreened. All electrons are taken to have one mean free path λ, which isn't calculated. Correlations that make electrons heavier are left out."], "values": {"plasma_frequency_eV": 2.83, "rms_fermi_velocity_1e5_m_per_s": 3.85, "resistivity_times_mean_free_path_1e-16_ohm_m2": 26.2, "lowest_plasma_frequency_eV": 1.93, "highest_plasma_frequency_eV": 3.21, "resistivity_times_mean_free_path_along_best_axis_1e-16_ohm_m2": 21.2, "resistivity_times_mean_free_path_along_worst_axis_1e-16_ohm_m2": 48.5}, "structure": {"cell": {"a": 9.673, "b": 5.587, "c": 15.02, "beta": 102.51}, "sites": [["Zr", "8f", 0.0507, 0.0817, 0.9091], ["Nb", "8f", 0.11, 0.4116, 0.0799], ["Nb", "8f", 0.2255, 0.4191, 0.4201], ["In", "4e", 0, 0.5579, 0.25], ["In", "8f", 0.1801, 0.096, 0.2514], ["C", "4c", 0.25, 0.25, 0], ["C", "8f", 0.0851, 0.2546, 0.5]], "relaxed_in": "r²SCAN", "starting_structure": "a calculated one from the Open Quantum Materials Database"}, "ground_state": {"method": "r²SCAN", "program": "dft", "energy_above_hull_meV_per_atom": 0, "magnetic_order": "none"}, "notes_on_the_results": {"notes": ["The plasma frequency is 3.21 eV along a, 3.15 along b and 1.93 normal to the ab plane, with a root mean square of 2.83. On their own k-mesh, these sums have 0.34 states per eV and atom at the Fermi level.", "The resistivity times λ is 21.2 × 10⁻¹⁶ Ω m² along a, 21.5 along b and 48.5 normal to the ab plane, with a harmonic mean of 26.2."]}, "run_times": {"this_property": ["r²SCAN single point with band energies, 8 runs (24 atoms, 120 k-points): from 22 s (bands at 61 k-points) to 3.1 min (bands at 558 k-points) on 16 vCPUs, summing to 9.8 min.", "BoltzTraP2, band interpolation and Boltzmann transport, 4 runs (24 atoms): from 2 s (9 bands, 61 irreducible k-points) to 8 s (10 bands, 1,116 irreducible k-points) on 4 vCPUs (AMD EPYC), summing to 17 s.", "Together these used 2.6 vCPU-hours."]}}